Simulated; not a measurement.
{"material": "amorphous Ga₂O₃", "defect": "Sb in place of Ga", "method": "These results are calculated by density functional theory, in the hybrid HSE06 unless a key names another functional. The film is modelled by 6 periodic cells, with no surface, which were chosen from 8 for a low energy and a wide gap. First the learned potential PET-MAD-S 1.6 quenched them from the melt at about 50 K/ps, with springs to keep hot anions from pairing. r²SCAN then aged each by keeping whichever of over 100 local disturbances lowered it, and r²SCAN+rVV10 relaxed it to zero stress. Plain r²SCAN then relaxed its atoms once more. Each site is a random Ga atom of a cell. The film only relaxes about the defect, and isn't melted or annealed with it, so an impurity that was there during growth may be bonded otherwise. Our plane-wave PAW DFT code relaxed each charge at fixed volume and spin, first in r²SCAN (500 eV) from distorted starts and from the neighbouring charges' structures, and then in HSE06 (450 eV) from the best of those, at the k-point (¼, ¼, ¼), with Γ too for the band edges. Spin–orbit coupling and zero-point motion are left out. Charged cells have Kumagai and Oba's correction, and vertical levels that of Gake et al., both in our own code, with the film's dielectric constants from perturbation theory in r²SCAN, at Γ in one to three of its cells.", "known_error": "In our tests, mostly on vacancies, H and main-group guests in oxides and nitrides, a site's thermodynamic level in HSE06 moved by 0.05 eV in VASP at the same structures (root mean square), by 0.2 in a cell four times as large, and by 0.2 with 60% more starts, which moved a mean of six sites by 0.1. Most hardly moved, and a few by 1 eV or more. Those starts moved HSE06's vertical levels by 0.4 eV, and formation energies in both HSE06 and r²SCAN by 0.2, apart from two sites in Si₃N₄. Where we compared them, HSE06's gaps of such cells lay from about 1.5 eV under measured ones (SiO₂ and AlN) to about 1 over (Nb₂O₅), so whether a level near an edge is in a real film's gap isn't settled.", "check_against_measurements": "In HSE06, eleven vertical levels in amorphous oxides were 0.9 eV from measured absorption, photoemission and detrapping energies (root mean square), which misses our bar of 0.6, though an absorption also has the attraction that these leave out. The error in a change was 1.2 eV, against 2.1 for predicting none. HSE06's thermodynamic levels in two silicate glasses failed against redox potentials in melts: under 80% of pairs were in order, and changes were worse than predicting none. A melt compensates each charge and these cells don't, and the errors follow the defect's charge, by about 1 eV for each unit.", "definitions": "A level is the Fermi level at which two relaxed charges are equal in energy, whatever barrier lies between them. A vertical level keeps the atoms of its first charge, and has no attraction between electron and hole. Each method's edges are its own highest filled and lowest empty levels of the same cell with nothing added. They can be tail states, and they and the film's own traps can lie on the miscoordinated atoms that a fast quench leaves. U is the level at which a charge gains an electron less that at which it loses one. It is given only at sites where every carrier is on or beside the defect, and the spin on the Sb changes in both steps with no bond between anions made or broken, so its mean needn't be the difference of the mean levels. A carrier counts as spread if under about half of it lies in a sphere of 15 atoms' volume. So small a cell can't hold a shallow, hydrogen-like state. A state with no unpaired electron is spin-restricted. Each method has its own state of each charge, which is the lowest that it found, except that one with a spread carrier has to be 0.7 eV lower to count, and one with a carrier trapped elsewhere 0.5 eV. Charges that weren't tried can be lower, as the film itself can trap further carriers. A bond is any contact within 0.45 Å of the covalent radii's sum that no third atom bridges at over 80°. Formation energies have the Fermi level at the method's own valence edge, and exchange atoms with rhombohedral Sb and α-Ga. They leave out what the glass itself gained, where undoing the defect shows a gain. If the Sb held all the change, its formal valence would be the charge plus 3. An atom's spin or share is that in its Voronoi cell.", "charges_tried": ["+2", "+1", "0", "−1"], "site": "4 of 6", "place_angstrom": [9.15, 9.82, 6.56], "bonds_of_the_Ga_that_was_there_in_r2scan": "O at 1.86, O at 1.86, O at 1.89, O at 1.91 Å", "the_host_cells_atoms_by_number_of_bonds_in_r2scan": {"Ga": {"4": 15, "5": 23, "6": 4}, "O": {"3": 53, "4": 10}}, "structure_before_relaxing_made_from_the_r2scan_host": {"lattice_angstrom": [[10.569, -0.073, -0.268], [-0.071, 10.594, 0.08], [-0.266, 0.076, 10.57]], "positions_angstrom": {"Ga1": [5.75, 8.42, 4.75], "Ga2": [0.6, 3.63, 4.98], "Ga3": [1.84, 9.27, 3.07], "Ga4": [3.6, 7.51, 6.93], "Ga5": [6.19, 9.57, 7.2], "Ga6": [1.08, 9.78, 0.24], "Ga7": [9.38, 9.26, 2.07], "Ga8": [5.06, 2.81, 3.34], "Ga9": [3.12, 1.49, 0.92], "Ga10": [7.86, 6.61, 6.37], "Ga11": [5.91, 2.19, 6.37], "Ga12": [7.28, 0.48, 4.23], "Ga13": [10.01, 6.97, 4.43], "Ga14": [1.47, 3.83, 9.96], "Ga15": [7.93, 7.07, 0.19], "Ga16": [7.8, 3.69, 4.24], "Ga17": [5.35, 0.47, 9.79], "Ga18": [3.54, 5.74, 9.87], "Ga19": [9.54, 4.31, 1.7], "Ga20": [6.12, 4.52, 1.06], "Ga21": [9.98, 2.07, 9.99], "Ga22": [0.94, 1.61, 7.55], "Ga23": [0.95, 8.21, 8.66], "Ga24": [3.84, 2.69, 8.31], "Ga25": [8.58, 10.05, 9.67], "Ga26": [7.16, 2.46, 9.34], "Ga27": [0.76, 6.53, 0.89], "Ga28": [4.34, 7.13, 2.34], "Ga29": [9.33, 5.62, 9.03], "Ga30": [4.71, 10.16, 2.38], "Ga31": [2.49, 4.43, 2.23], "Ga32": [7.83, 1.65, 1.48], "Ga33": [2.11, 6.01, 4.49], "Ga34": [7.45, 6.41, 3.06], "Ga35": [10.12, 1.03, 3.78], "Ga36": [4.97, 4.96, 5.73], "Ga37": [6.31, 5.44, 8.51], "Ga38": [8.95, 3.47, 7.28], "Ga39": [2.84, 1.27, 5.24], "Ga40": [1.12, 9.18, 5.79], "Ga41": [4.0, 8.6, 9.93], "O42": [0.43, -0.04, 6.88], "O43": [8.92, 7.64, 2.99], "O44": [-0.41, 0.32, 0.46], "O45": [7.54, 6.81, 8.97], "O46": [5.89, 4.25, 4.35], "O47": [6.12, 6.02, 6.78], "O48": [4.56, 4.07, 2.01], "O49": [2.29, 5.37, 0.38], "O50": [9.59, 3.0, 3.75], "O51": [5.73, 6.98, 3.63], "O52": [3.86, 1.63, 9.93], "O53": [7.19, 0.71, 10.33], "O54": [4.38, 1.34, 2.3], "O55": [2.17, 10.56, 1.52], "O56": [2.04, 2.95, 1.13], "O57": [0.43, 5.53, 5.16], "O58": [4.7, 8.76, 6.19], "O59": [2.31, 4.08, 4.12], "O60": [7.86, 4.58, 2.51], "O61": [4.3, 7.1, 0.54], "O62": [6.68, 6.37, 1.3], "O63": [6.91, 2.1, 3.29], "O64": [10.26, 9.3, 9.02], "O65": [3.53, 6.12, 5.72], "O66": [3.68, 8.76, 2.95], "O67": [2.22, 9.07, 9.74], "O68": [0.75, 8.31, 1.51], "O69": [6.37, 0.44, 5.93], "O70": [5.17, 9.58, 8.74], "O71": [8.52, 0.3, 2.54], "O72": [7.92, 9.82, 7.95], "O73": [8.43, 8.77, 0.51], "O74": [5.74, 1.76, 8.3], "O75": [0.14, 10.06, 3.44], "O76": [9.33, 5.82, 0.39], "O77": [2.75, 1.69, 7.1], "O78": [1.07, 1.89, 9.39], "O79": [8.8, 1.91, 8.52], "O80": [5.22, 4.94, 9.88], "O81": [4.89, 3.67, 7.04], "O82": [0.3, 6.75, 9.53], "O83": [6.77, 2.88, 0.52], "O84": [4.49, 2.01, 4.93], "O85": [3.97, 7.07, 8.64], "O86": [7.25, 8.35, 5.93], "O87": [0.05, 3.09, 6.8], "O88": [1.87, 8.08, 7.09], "O89": [2.86, 4.19, 8.85], "O90": [5.04, 9.78, 0.63], "O91": [2.44, 10.11, 4.85], "O92": [8.91, 0.4, 5.08], "O93": [0.57, 5.19, 2.26], "O94": [6.11, 9.78, 3.55], "O95": [9.38, 2.64, 0.97], "O96": [9.92, 8.24, 5.85], "O97": [7.6, 4.12, 8.68], "O98": [9.11, 5.48, 7.18], "O99": [8.26, 5.86, 4.7], "O100": [1.15, 1.82, 4.69], "O101": [10.25, 3.99, 9.39], "O102": [7.62, 3.04, 6.01], "O103": [1.25, 7.81, 4.33], "O104": [2.91, 6.18, 2.83], "Sb105": [9.15, 9.82, 6.56]}}, "gap_in_hse06_ev": 3.67, "gap_in_r2scan_ev": 2.52, "levels": [{"charges": "+2/+1", "above_valence_edge_in_hse06_ev": 2.9, "below_conduction_edge_in_hse06_ev": 0.78, "above_valence_edge_in_r2scan_ev": 1.99}, {"charges": "+1/0", "above_valence_edge_in_hse06_ev": 2.45, "below_conduction_edge_in_hse06_ev": 1.22, "above_valence_edge_in_r2scan_ev": 1.68}, {"charges": "0/−1", "above_valence_edge_in_hse06_ev": null, "below_conduction_edge_in_hse06_ev": null, "notes_on_hse06": ["Here there is no value, as a carrier is spread over the cell at charge −1."]}, {"charges": "+2/0", "above_valence_edge_in_hse06_ev": 2.68, "below_conduction_edge_in_hse06_ev": 1.0, "above_valence_edge_in_r2scan_ev": 1.84}], "vertical_levels": [{"from_charge": "+1", "to_charge": "+2", "above_valence_edge_in_hse06_ev": 1.35, "below_conduction_edge_in_hse06_ev": 2.32}, {"from_charge": "+1", "to_charge": "0", "above_valence_edge_in_hse06_ev": 3.65, "below_conduction_edge_in_hse06_ev": 0.02}, {"from_charge": "0", "to_charge": "+1", "above_valence_edge_in_hse06_ev": 0.86, "below_conduction_edge_in_hse06_ev": 2.81}], "u_by_charge_in_hse06_ev": {"+1": -0.45}, "states_in_hse06": [{"charge": "+2", "unpaired_electrons": 0, "lowest_of_the_charges_tried_at_fermi_levels": "below 2.68 eV", "formation_energy_in_r2scan_ev": -1.23, "correction_included_in_hse06_ev": 0.93, "bonds_of_the_added_Sb": "O at 1.94, O at 1.95, O at 1.96, O at 1.99, O at 2.04, O at 2.09 Å", "unpaired_electrons_tried_in_either_method": [0], "starts": {"HSE06": 1, "r²SCAN": 7}, "largest_force_ev_per_angstrom": 0.01, "relaxed_positions_of_atoms_that_moved_over_0.15_angstrom": {"Ga1": [5.94, 8.41, 4.82], "Ga5": [5.8, 9.96, 7.27], "Ga6": [1.14, 9.81, 0.42], "Ga10": [7.89, 6.46, 6.33], "Ga17": [5.25, 0.55, 9.87], "Ga25": [8.38, 9.98, 9.66], "Ga41": [3.82, 8.66, 9.97], "O44": [-0.35, 0.15, 0.09], "O52": [3.86, 1.77, 10.0], "O58": [4.84, 8.71, 6.24], "O64": [9.68, 8.9, 8.35], "O67": [1.97, 9.16, 9.72], "O69": [6.27, 0.53, 5.84], "O70": [4.79, 9.78, 8.75], "O72": [7.57, 10.02, 7.94], "O86": [7.54, 8.31, 5.92], "O96": [10.05, 8.25, 5.69], "Sb105": [9.02, 9.59, 6.64]}}, {"charge": "+1", "unpaired_electrons": 1, "carriers": "on or beside the defect", "formation_energy_in_r2scan_ev": 0.77, "correction_included_in_hse06_ev": 0.31, "bonds_of_the_added_Sb": "O at 2.00, O at 2.03, O at 2.10, O at 2.12, O at 2.21, O at 2.25 Å", "atoms_with_most_spin": [{"atom": "Sb105", "spin": 0.33}, {"atom": "O72", "spin": 0.17, "from_the_added_atom_angstrom": 2.2, "bonds": "Ga at 1.83, Ga at 1.84, Sb at 2.21 Å"}, {"atom": "O92", "spin": 0.14, "from_the_added_atom_angstrom": 2.1, "bonds": "Ga at 1.83, Ga at 1.88, Sb at 2.10 Å"}], "unpaired_electrons_tried_in_either_method": [1], "starts": {"HSE06": 1, "r²SCAN": 13}, "largest_force_ev_per_angstrom": 0.01, "relaxed_positions_of_atoms_that_moved_over_0.15_angstrom": {"Ga1": [5.93, 8.41, 4.81], "Ga5": [5.76, 9.89, 7.31], "Ga6": [1.09, 9.78, 0.42], "Ga10": [7.87, 6.46, 6.31], "Ga17": [5.22, 0.53, 9.84], "Ga23": [0.79, 8.19, 8.61], "Ga25": [8.35, 9.93, 9.7], "Ga41": [3.78, 8.66, 9.96], "O44": [-0.39, 0.15, 0.13], "O52": [3.84, 1.77, 9.99], "O64": [9.72, 8.99, 8.43], "O67": [1.94, 9.12, 9.74], "O70": [4.58, 9.84, 8.7], "O72": [7.36, 9.68, 8.17], "O86": [7.51, 8.24, 5.82], "O96": [10.03, 8.28, 5.74], "O99": [8.28, 5.72, 4.65], "Sb105": [8.99, 9.7, 6.68]}}, {"charge": "0", "unpaired_electrons": 0, "carriers": "on or beside the defect", "lowest_of_the_charges_tried_at_fermi_levels": "above 2.68 eV", "formation_energy_in_r2scan_ev": 2.45, "bonds_of_the_added_Sb": "O at 2.05, O at 2.05, O at 2.09, O at 2.14 Å", "other_minima": [{"uncorrected_energy_over_this_in_hse06_ev": 0.06, "unpaired_electrons": 0}], "unpaired_electrons_tried_in_either_method": [0, 2], "starts": {"HSE06": 2, "r²SCAN": 19}, "largest_force_ev_per_angstrom": 0.007, "relaxed_positions_of_atoms_that_moved_over_0.15_angstrom": {"Ga5": [5.83, 9.6, 7.24], "Ga6": [1.11, 9.79, 0.44], "Ga17": [5.43, 0.3, 9.6], "Ga23": [0.7, 8.22, 8.64], "Ga25": [8.36, 9.93, 9.74], "Ga30": [4.83, 10.13, 2.28], "Ga35": [10.17, 1.08, 3.62], "Ga41": [3.75, 8.68, 9.85], "O44": [-0.37, 0.17, 0.19], "O54": [4.52, 1.32, 2.25], "O61": [4.16, 7.18, 0.5], "O64": [9.65, 9.01, 8.54], "O67": [1.9, 9.13, 9.73], "O70": [4.37, 9.82, 8.47], "O72": [6.84, 9.67, 8.75], "O83": [6.9, 3.01, 0.52], "O92": [8.99, 0.55, 4.94], "O96": [9.91, 8.43, 5.71], "Sb105": [9.01, 9.95, 6.73]}}, {"charge": "−1", "unpaired_electrons": 1, "carriers": "some spread over the cell", "bonds_of_the_added_Sb": "O at 2.05, O at 2.05, O at 2.09, O at 2.14 Å", "atoms_with_most_spin": [{"atom": "Ga10", "spin": 0.03, "from_the_added_atom_angstrom": 3.6, "bonds": "O at 1.87, O at 1.87, O at 1.87, O at 1.89 Å"}], "other_minima": [{"uncorrected_energy_over_this_in_hse06_ev": 0.08, "unpaired_electrons": 1}], "unpaired_electrons_tried_in_either_method": [1], "starts": {"HSE06": 3, "r²SCAN": 19}, "largest_force_ev_per_angstrom": 0.042, "relaxed_positions_of_atoms_that_moved_over_0.15_angstrom": {"Ga5": [5.83, 9.59, 7.23], "Ga6": [1.11, 9.8, 0.44], "Ga17": [5.44, 0.3, 9.59], "Ga23": [0.69, 8.23, 8.63], "Ga25": [8.36, 9.93, 9.74], "Ga30": [4.85, 10.12, 2.27], "Ga35": [10.17, 1.09, 3.6], "Ga41": [3.74, 8.68, 9.84], "O44": [-0.37, 0.17, 0.19], "O54": [4.53, 1.31, 2.25], "O58": [4.61, 8.68, 6.09], "O61": [4.14, 7.18, 0.49], "O64": [9.64, 9.01, 8.53], "O67": [1.89, 9.14, 9.72], "O70": [4.37, 9.82, 8.46], "O72": [6.84, 9.68, 8.75], "O83": [6.89, 3.01, 0.52], "O90": [5.04, 9.71, 0.5], "O92": [9.0, 0.56, 4.93], "O96": [9.91, 8.43, 5.7], "Sb105": [9.01, 9.97, 6.73]}}]}